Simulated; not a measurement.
{"formula": "Ni15RhGe4", "space_group": "P4/mmm", "property": "plasma frequency and Fermi velocity", "method": {"name": "r²SCAN", "program": "The DFT code and BoltzTraP2 26.3.1", "known_error": "In our tests on 28 metals, its plasma frequencies missed the measured ones by 13% in the median and were mostly too high, most of all in the magnets Fe and FeSn, at 1.7 and 2.6 times the measured."}, "notes": ["BoltzTraP2 interpolated the bands from 1520 irreducible k-points. The sums over the Fermi surface are at 300 K, without spin–orbit coupling. The plasma frequency is Drude's, unscreened. All electrons are taken to have one mean free path λ, which isn't calculated. Correlations that make electrons heavier are left out.", "These are the figures of the magnetic order that is given, and can change much with that order.", "The remaining notes are on the crystal's structure and ground state.", "r²SCAN can give a metal moments that are too large, or that the real one lacks, and can choose the wrong order."], "caution": "The crystal's structure or ground state is in some doubt; see the notes after the results.", "values": {"plasma_frequency_eV": 2.33, "rms_fermi_velocity_1e5_m_per_s": 1.85, "resistivity_times_mean_free_path_1e-16_ohm_m2": 20.7, "lowest_plasma_frequency_eV": 1.65, "highest_plasma_frequency_eV": 2.6, "resistivity_times_mean_free_path_along_best_axis_1e-16_ohm_m2": 16.9, "resistivity_times_mean_free_path_along_worst_axis_1e-16_ohm_m2": 37.4, "spin_polarisation_of_current_percent": 23}, "structure": {"cell": {"a": 3.549, "c": 17.701}, "sites": [["Ni", "1a", 0, 0, 0], ["Ni", "2e", 0, 0.5, 0.5], ["Ni", "2g", 0, 0, 0.2021], ["Ni", "2g", 0, 0, 0.4006], ["Ni", "4i", 0, 0.5, 0.102], ["Ni", "4i", 0, 0.5, 0.3012], ["Rh", "1c", 0.5, 0.5, 0], ["Ge", "2h", 0.5, 0.5, 0.2023], ["Ge", "2h", 0.5, 0.5, 0.4006]], "relaxed_in": "r²SCAN", "starting_structure": "a calculated one from the Alexandria database"}, "ground_state": {"method": "r²SCAN", "program": "dft", "energy_above_hull_meV_per_atom": 38, "magnetic_order": "ferromagnetic", "kind_of_order_is_decided_in_this_method": false}, "notes_on_the_results": {"notes": ["The plasma frequency is 2.60 eV in the ab plane and 1.65 along c, with a root mean square of 2.33.", "The resistivity times λ is 16.9 × 10⁻¹⁶ Ω m² in the ab plane and 37.4 along c, with a harmonic mean of 20.7.", "The mean plasma frequency is 1.83 eV for the majority spin and 1.45 eV for the minority spin, which add in squares. In these sums the two spins have 0.13 and 0.55 states per eV and atom, with root-mean-square velocities of 3.28 and 1.28 × 10⁵ m/s. With one relaxation time, the current's spin polarisation is 23%, in favour of the majority spin.", "The remaining notes are on the crystal's structure and ground state.", "The magnetic order is undecided, since the lowest states are too close to rank with confidence.", "The ground state leaves out spin–orbit coupling, which is strong on Rh, and can change or remove the moments, and with them the order and any gap."]}, "run_times": {"this_property": ["r²SCAN single point with band energies, 22 runs (20 atoms, 968 k-points, spin-polarised): from 50 s (bands at 127 k-points) to 3.2 min (bands at 217 k-points) on 16 vCPUs, summing to 37 min.", "BoltzTraP2, band interpolation and Boltzmann transport, 5 runs (20 atoms): from 5 s (33 bands, 45 irreducible k-points) to 26 s (34 bands, 1,520 irreducible k-points) on 4 vCPUs (AMD EPYC), summing to 58 s.", "Together these used 10 vCPU-hours."]}}